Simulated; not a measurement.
{"formula": "Ag3VO4", "space_group": "I-42m", "property": "orbital make-up of the electronic states", "method": {"name": "r²SCAN, with Löwdin's projections of the states", "program": "our DFT code", "known_error": "In our tests on 61 crystals, our DFT code and VASP agreed within 0.05 eV on a centre and 1 point on a share nine times in ten, but another choice of orbitals often changes a share by 10 to 60% of itself, and typically moves a centre by 0.1 eV, or by 0.3 for an early metal's d and 0.7 for a metal's p."}, "notes": ["Our DFT code projects the states on free atoms' orbitals, made orthogonal by Löwdin's method, and our own script averages over energy, so counts and shares are approximate.", "A shell's centre is the mean energy of the middle 80% of its filled states, over all its element's atoms, and its marks are the means around their 10% and 90% points. Its count includes its share of the bonds, so a formally empty shell has one too.", "What a shell has below the lowest energy that is counted, as in the 2s bands of N, O and F, is left out, so its count can be short.", "Energies are from the valence-band top, and states are counted down to −12 eV. A shell may have gaps between its marks, so its centre is a mean and needn't be a level. Weight in a distant band can pull a mark far out, and the centre too.", "The shares of the highest filled and the lowest empty state are means over any states that are degenerate with them. Those within 0.3 eV can differ, since a flatter band nearby can outweigh that state.", "The remaining notes are on the crystal's structure and ground state.", "A real form can lie above another if it is made at high pressure or temperature. DFT can also misrank two forms, as r²SCAN puts rutile above anatase, and hcp Co above bcc.", "r²SCAN puts Cu's and Ag's filled d levels too high, so such a compound's gap is typically 0.8 to 1.5 eV too narrow, and can close."], "caution": "Some of these results are doubtful; see the notes after them.", "structure": {"cell": {"a": 4.975, "c": 9.804}, "sites": [["Ag", "2a", 0, 0, 0], ["Ag", "4d", 0, 0.5, 0.25], ["V", "2b", 0, 0, 0.5], ["O", "8i", 0.2003, 0.2003, 0.3988]], "relaxed_in": "r²SCAN", "starting_structure": "a measured one from the Crystallography Open Database"}, "values": {"filled_shells": {"Ag 4d": {"electrons_per_atom": 9.9, "centre_eV": -2.07, "lower_mark_eV": -4.2, "upper_mark_eV": -0.8}, "V 3d": {"electrons_per_atom": 3.0, "centre_eV": -4.12, "lower_mark_eV": -5.2, "upper_mark_eV": -1.2}, "O 2p": {"electrons_per_atom": 4.9, "centre_eV": -3.65, "lower_mark_eV": -5.1, "upper_mark_eV": -0.7}}, "shares_within_0.3_eV_of_the_valence_band_top_percent": {"Ag 4d": 52, "O 2p": 46, "V 3d": 1, "the rest": 2}, "shares_within_0.3_eV_of_the_conduction_band_bottom_percent": {"O 2p": 7, "V 3d": 2, "Ag 4d": 1, "the rest": 90}, "shares_of_the_highest_filled_state_percent": {"Ag 4d": 50, "O 2p": 48, "the rest": 1}, "shares_of_the_lowest_empty_state_percent": {"O 2p": 7, "Ag 4d": 1, "the rest": 92}}, "ground_state": {"method": "r²SCAN", "program": "our DFT code", "energy_above_hull_meV_per_atom": 37, "magnetic_order": "none"}, "notes_on_the_results": {"notes": ["The rest of the states lies in shells that aren't named, such as most elements' outer s, or in no orbital, as between the atoms. At the conduction-band bottom it is so large that the named shells are a poor description. Most metals' empty p shells aren't projected on, so their neighbours' counts and shares take in part of that weight.", "The remaining notes are on the crystal's structure and ground state.", "The crystal lies 37 meV per atom above another structure of this formula, a measured one (COD 4001677) in space group C2/c."]}, "run_times": {"this_property": ["Our DFT code, r²SCAN single point with density of states (8 atoms, 7×7×7 k-mesh, 13×13×13 k-mesh for the density of states): 13 s on 16 vCPUs (AMD EPYC)."]}}